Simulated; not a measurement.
{"material": "Immm Nb₃B₄(001) on Fm-3m Ag(100)", "family": "joints between two conductors", "design": {"substrate": "Ag", "film": "Nb3B4", "fit": 1}, "method": "One abrupt interface between two stoichiometric slabs in vacuum, at 0 K, with the film strained to the substrate. Indices are on the axes of each space group's standard setting. Each crystal was relaxed beforehand in r²SCAN+rVV10 in VASP. The learned potential PET-MAD ranked its faces and endings, and with D3 chose the arrangement, and but for magnetic metals and some other magnets set the film's thinning and inner displacements and each slab's far face, which DFT holds as they are. r²SCAN+rVV10 in our DFT code (PAW, 480 eV, dipole correction) relaxed up to 6 Å on each side of the interface, and the same atoms of each slab alone, for up to three pairs of endings. The values are those of the pair with the highest work of separation less the cost of its two cuts, which is the potential's less what the bare slabs gain in DFT.", "check_against_measurements": {"summary": "The works were compared with published values for 30 pairs. The 6 pairs of solid elements, whose values rest on estimated surface energies, were 0.27 J/m² off (root mean square), but the 24 of a metal on a carbide, nitride or boride, mostly measured as liquid drops and then raised by 28% (the median by which the solid metals' calculated surface energies exceed their liquids' measured surface tensions), were 1.3 J/m² too high on average, and their differences hardly beat predicting none (1.15 against 1.26 J/m²). The work functions of 41 faces, nearly all of elements, were 0.31 eV off, and 0.11 eV too low on average. Works between other compounds, and the distance, are unchecked. About a fifth of the library was added after this comparison: most of its magnets, ordered alloys and semimetals, every crystal of over 24 atoms, and those with Pr, Nd or a noble gas.", "properties": {"work of separation": {"bar": "missed, with an error in a change of 1.18 J/m², against a bar of 0.45 and 1.44 for predicting no change", "least_change_taken_as_resolved": "1.45 J/m²"}, "contact potential": {"bar": "missed, with an error in a change of 0.41 eV, against a bar of 0.30 and 0.82 for predicting no change", "least_change_taken_as_resolved": "0.45 eV"}}}, "warnings": ["Nothing tests how far the two crystals would react in time, or whether this interface could be grown. Other faces, endings or oxygen contents can give very different values."], "substrate": {"formula": "Ag", "space_group": "Fm-3m", "lattice_lengths_A": [4.083, 4.083, 4.083], "face": "(100)", "cells_in_the_ending": 1, "outer_planes_before_relaxing": "Ag, Ag at 2.0 Å", "bare_work_function_eV": 4.33}, "film": {"formula": "Nb3B4", "space_group": "Immm", "lattice_lengths_A": [3.141, 3.298, 14.069], "face": "(001)", "cells_in_the_ending": 1, "outer_planes_before_relaxing": "Nb, B at 0.7 Å, B at 1.7 Å, Nb at 2.6 Å", "on_the_relaxed_bare_face": "each element's outermost atom lies at a depth of 0.0 Å for Nb and 0.7 Å for B", "note": "The lattice lengths are the unstrained crystal's, and the bare levels the strained film's.", "bare_work_function_eV": 4.02}, "fit": "4 cells of Nb₃B₄(001) on 5 of Ag(100), with [010] along [01-3], in 41.7 Å² and 86 atoms; the film is strained by +2.8% and −2.1% in the plane and +0.1% along its normal", "values": {"work_of_separation_J_per_m2": 2.59, "shortest_distance_across_A": 2.73, "contact_potential_eV": -0.31}, "standard_errors": {}, "definitions": {"work_of_separation_J_per_m2": "The energy to part the interface into two relaxed slabs, with the film still strained.", "shortest_distance_across_A": "The shortest distance between an atom of the substrate and one of the film.", "contact_potential_eV": "The film's work function less the substrate's, on the bare faces that join."}, "search": ["the learned potential PET-MAD, with D3's dispersion, relaxed 32 placings, and has a work of separation of 2.77 J/m² for this one", "Nb₃B₄ ends, before relaxing and in one cell of its face, in Nb, B at 0.7 Å, B at 1.7 Å, Nb at 2.6 Å"], "other_endings": [], "bonding": "shortest distance across 2.73 Å (Nb–Ag, the film's atom first); contacts within 1.17 times their covalent radii and 0.7 Å of both atoms' shortest: Nb–Ag 28.8 per nm² at 2.73–3.36 Å", "structure": {"cell_A": [[2.887, 5.774, 0.0], [-5.774, 2.887, 0.0], [0.0, 0.0, 38.4]], "symbols": "Ag Ag Ag Ag Ag Ag Ag Ag Ag Ag Ag Ag Ag Ag Ag Ag Ag Ag Ag Ag Ag Ag Ag Ag Ag Ag Ag Ag Ag Ag Nb B B Nb B B Nb Nb B B Nb B B Nb Nb B B Nb B B Nb Nb B B Nb B B Nb Nb B B Nb B B Nb Nb B B Nb B B Nb Nb B B Nb B B Nb Nb B B Nb B B Nb", "substrate_atoms": 30, "positions_from_the_learned_potential_A": [[-1.45, 4.33, 6.85], [-2.89, 2.89, 8.86], [-1.44, 4.33, 10.9], [-2.89, 2.9, 12.94], [-1.4, 4.31, 14.98], [-2.99, 2.98, 16.94], [-1.45, 7.22, 6.85], [-2.89, 5.77, 8.86], [-1.44, 7.22, 10.9], [-2.88, 5.77, 12.94], [-1.43, 7.21, 14.93], [-2.79, 5.73, 16.95], [-4.33, 4.33, 6.85], [2.89, 5.77, 8.86], [-4.33, 4.33, 10.9], [2.88, 5.77, 12.95], [-4.38, 4.37, 14.97], [2.83, 5.68, 16.9], [1.44, 4.33, 6.85], [-0.0, 2.89, 8.86], [1.44, 4.33, 10.9], [-0.0, 2.89, 12.91], [1.41, 4.28, 14.97], [-0.06, 2.86, 17.33], [-1.45, 1.45, 6.85], [-0.0, 5.77, 8.86], [-1.44, 1.45, 10.9], [0.01, 5.78, 12.94], [-1.43, 1.5, 14.99], [0.09, 5.86, 16.99], [-0.15, 2.85, 31.55], [-3.76, 6.46, 30.86], [0.57, 4.29, 29.9], [-4.48, 5.02, 29.0], [-2.31, 5.74, 28.11], [-5.2, 3.57, 27.15], [-3.03, 4.29, 26.41], [-3.75, 6.46, 24.59], [-0.15, 2.85, 23.86], [-4.48, 5.02, 22.89], [-0.86, 1.41, 21.99], [-4.48, 5.03, 21.08], [-3.04, 4.29, 20.18], [-5.17, 3.58, 19.42], [1.3, 5.74, 31.55], [-5.2, 3.57, 30.86], [-0.87, 1.41, 29.9], [-3.03, 7.9, 29.0], [-3.76, 2.85, 28.11], [-3.75, 6.46, 27.15], [-1.59, 7.18, 26.41], [-5.2, 3.57, 24.59], [1.3, 5.74, 23.85], [-3.03, 7.9, 22.89], [0.57, 4.29, 21.98], [-3.03, 7.91, 21.09], [-1.59, 7.18, 20.18], [-3.76, 6.5, 19.4], [-3.03, 4.29, 31.55], [-0.87, 5.01, 30.86], [-2.31, 5.74, 29.9], [-1.59, 3.57, 29.0], [0.57, 4.3, 28.11], [-2.31, 2.13, 27.15], [-0.14, 2.85, 26.41], [-0.87, 5.02, 24.59], [-3.03, 4.3, 23.86], [-1.59, 3.57, 22.89], [-3.75, 2.85, 21.99], [-1.59, 3.57, 21.08], [-0.15, 2.85, 20.14], [-2.29, 2.09, 19.41], [-1.59, 7.18, 31.55], [-2.31, 2.13, 30.86], [-3.76, 2.85, 29.9], [-0.15, 6.46, 29.0], [-0.87, 1.41, 28.11], [-0.87, 5.02, 27.15], [1.3, 5.74, 26.41], [-2.31, 2.13, 24.59], [-1.59, 7.18, 23.86], [-0.15, 6.46, 22.89], [-2.32, 5.74, 21.99], [-0.15, 6.44, 21.09], [1.3, 5.74, 20.18], [-0.92, 5.01, 19.4]], "relaxed_positions_A": [[-1.45, 4.33, 6.85], [-2.89, 2.89, 8.86], [-1.44, 4.33, 10.9], [-2.89, 2.91, 12.94], [-1.39, 4.32, 14.97], [-2.98, 2.99, 16.92], [-1.45, 7.22, 6.85], [-2.89, 5.77, 8.86], [-1.44, 7.22, 10.9], [-2.88, 5.76, 12.94], [-1.42, 7.21, 14.93], [-2.79, 5.73, 16.93], [-4.33, 4.33, 6.85], [2.89, 5.77, 8.86], [-4.33, 4.33, 10.9], [2.88, 5.77, 12.95], [-4.39, 4.36, 14.96], [2.84, 5.66, 16.89], [1.44, 4.33, 6.85], [-0.0, 2.89, 8.86], [1.44, 4.33, 10.9], [-0.01, 2.89, 12.9], [1.41, 4.28, 14.96], [-0.05, 2.86, 17.32], [-1.45, 1.45, 6.85], [-0.0, 5.77, 8.86], [-1.44, 1.45, 10.9], [0.02, 5.78, 12.93], [-1.42, 1.5, 14.97], [0.09, 5.87, 16.97], [-0.15, 2.85, 31.6], [-3.76, 6.46, 30.9], [0.57, 4.29, 29.95], [-4.48, 5.02, 29.05], [-2.32, 5.74, 28.15], [-5.2, 3.57, 27.19], [-3.04, 4.29, 26.46], [-3.76, 6.46, 24.63], [-0.15, 2.85, 23.89], [-4.48, 5.02, 22.92], [-0.86, 1.41, 22.02], [-4.47, 5.03, 21.08], [-3.04, 4.29, 20.2], [-5.16, 3.56, 19.42], [1.29, 5.74, 31.6], [-5.2, 3.57, 30.9], [-0.87, 1.41, 29.95], [-3.04, 7.9, 29.05], [-3.76, 2.85, 28.15], [-3.76, 6.46, 27.19], [-1.59, 7.18, 26.46], [-5.2, 3.57, 24.63], [1.29, 5.74, 23.89], [-3.04, 7.9, 22.92], [0.57, 4.29, 22.02], [-3.03, 7.92, 21.11], [-1.59, 7.18, 20.21], [-3.74, 6.51, 19.41], [-3.04, 4.29, 31.6], [-0.87, 5.01, 30.9], [-2.32, 5.74, 29.95], [-1.59, 3.57, 29.05], [0.57, 4.29, 28.15], [-2.31, 2.13, 27.19], [-0.15, 2.85, 26.46], [-0.87, 5.02, 24.63], [-3.04, 4.29, 23.89], [-1.59, 3.57, 22.92], [-3.75, 2.85, 22.03], [-1.6, 3.56, 21.08], [-0.15, 2.85, 20.19], [-2.32, 2.08, 19.42], [-1.59, 7.18, 31.6], [-2.32, 2.13, 30.9], [-3.76, 2.85, 29.95], [-0.15, 6.46, 29.05], [-0.87, 1.41, 28.15], [-0.87, 5.02, 27.19], [1.29, 5.74, 26.46], [-2.31, 2.13, 24.63], [-1.59, 7.18, 23.89], [-0.15, 6.46, 22.92], [-2.32, 5.74, 22.02], [-0.15, 6.44, 21.1], [1.3, 5.73, 20.21], [-0.92, 5.02, 19.41]], "largest_force_eV_per_A": 0.032}, "run_times": ["structure search with the learned potential PET-MAD and D3 (86 atoms): 102 s on 16 vCPUs (Intel Xeon).", "r²SCAN+rVV10 relaxation of a slab in our DFT code, 3 runs (30 to 86 atoms): 21 to 369 s each on 16 vCPUs (AMD EPYC, Intel Xeon).", "r²SCAN+rVV10 single point of a slab in our DFT code, 3 runs (30 to 86 atoms): 22 to 198 s each on 16 vCPUs (AMD EPYC, Intel Xeon)."]}